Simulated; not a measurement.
{"formula": "Sn3Te", "space_group": "P4/mmm", "property": "band gap", "method": {"name": "HSE06, without phonons or spin–orbit coupling, but for the values that name the coupling", "program": "dft", "known_error": "In our tests HSE06 closed several narrow gaps, of up to 0.3 eV, and an optical one of 0.75 eV. A zero can also be false where the real crystal has a lower symmetry."}, "notes": ["The calculation keeps the crystal's symmetry, so it could miss a gap that needs orbitals or charges to order, or atoms to pair."], "values": {"band_gap_eV": 0.0, "band_gap_with_spin_orbit_eV": 0.0}, "structure": {"cell": {"a": 4.361, "c": 6.198}, "sites": [["Sn", "1a", 0, 0, 0], ["Sn", "1b", 0, 0, 0.5], ["Sn", "1c", 0.5, 0.5, 0], ["Te", "1d", 0.5, 0.5, 0.5]], "relaxed_in": "r²SCAN+rVV10", "starting_structure": "a calculated one from the Alexandria database"}, "ground_state": {"method": "r²SCAN+rVV10", "program": "dft", "energy_above_hull_meV_per_atom": 67, "band_gap_eV": 0.0, "band_gap_with_spin_orbit_eV": 0.0, "magnetic_order": "none"}, "notes_on_the_results": {"notes": ["When HSE06 is made self-consistent with spin–orbit coupling, there is still no gap."]}, "run_times": {"this_property": ["HSE06 single point with band energies (4 atoms, 108 k-points, bands at 9 k-points): 72 s on 16 vCPUs (AMD EPYC).", "r²SCAN+SOC single point with band energies (4 atoms, 216 k-points, with a search for the band edges over many further k-points): 7 s on 16 vCPUs (AMD EPYC).", "HSE06+SOC single point with band energies (4 atoms, 108 k-points, bands at 3 k-points): 4.3 min on 16 vCPUs (Intel Xeon).", "r²SCAN single point, 2 runs (4 atoms): 6 s (72 k-points) and 11 s (1,792 k-points) on 4 vCPUs (AMD EPYC).", "r²SCAN single point with band energies (4 atoms, 392 k-points, bands at 186 k-points): 11 s on 4 vCPUs (AMD EPYC).", "Together these used 91 vCPU-minutes."]}}